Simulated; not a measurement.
{"formula": "Ba2BN2F", "space_group": "Pnma", "property": "refractive index and optical absorption", "method": {"name": "r²SCAN by independent particles, moved to HSE06's gap, without excitons, local fields, phonons or spin–orbit coupling", "program": "dft", "known_error": "In our tests on 54 crystals with direct gaps over 1.2 eV, it missed the refractive index measured below the gap by 3% on average, while Abbe numbers were about a quarter too high, and absorption near the edge was often only half the measured."}, "notes": ["Local fields, which are strong in a molecule or a molecular ion, would lower the index most along its bonds, and can halve the birefringence.", "The onsets share the error of HSE06's gap. In our tests on 150 semiconductors to which it gave 1 to 4 eV, HSE06 missed the measured gap by 0.3 eV on average, and was up to about 1 eV too narrow in ionic ones.", "The remaining notes are on the crystal's structure and ground state.", "The gap in r²SCAN is typically 20 to 30% too narrow, by our tests."], "structure": {"cell": {"a": 10.607, "b": 4.192, "c": 10.536}, "sites": [["Ba", "4c", 0.0287, 0.25, 0.1654], ["Ba", "4c", 0.1777, 0.25, 0.5144], ["B", "4c", 0.2226, 0.25, 0.8299], ["N", "4c", 0.1422, 0.25, 0.9293], ["N", "4c", 0.3111, 0.25, 0.7397], ["F", "4c", 0.4495, 0.25, 0.0949]], "relaxed_in": "r²SCAN", "starting_structure": "a guess, made by putting other elements into another crystal's structure, and relaxing or resizing it with learned potentials"}, "values": {"refractive_index_at_long_wavelengths": 1.91, "electronic_permittivity": 3.63, "refractive_index_at_589_nm": 1.96, "refractive_index_at_589_nm_by_polarisation": {"along a": 1.97, "along b": 1.87, "along c": 2.04}, "birefringence_at_long_wavelengths": 0.138, "birefringence_at_589_nm": 0.164, "abbe_number": 21, "onset_of_direct_absorption_at_1_per_μm_eV": 3.96, "onset_above_band_gap_eV": 0.27, "onset_of_direct_absorption_at_10_per_μm_eV": 4.19, "direct_absorption_at_589_nm_per_μm": 0, "efficiency_of_an_ideal_solar_cell_0.5_μm_thick_by_direct_absorption_percent": 0.1}, "ground_state": {"method": "r²SCAN", "program": "dft", "energy_above_hull_meV_per_atom": 0, "magnetic_order": "none"}, "notes_on_the_results": {"notes": ["Every transition is moved up by 0.72 eV, which makes the least direct gap 3.69 eV, as in HSE06. That is also its band gap.", "The transition across r²SCAN's least direct gap, at Γ, is forbidden or nearly so: its Kane energy 2|p|²/m is under 0.01 eV. The first transition at that point whose mean Kane energy is 1 eV or more lies 1.58 eV higher.", "Some polarisation reaches 1 per μm at 3.94 eV, and at 4.05 eV all of them do, a spread of 0.11 eV. By axis, it is first reached at 3.98 eV along a, 4.05 eV along b and 3.94 eV along c.", "Up to 11 eV, the mean ε₂, smoothed, has peaks of 2.7 at 4.7 eV, 2.9 at 6.4 eV and 4.4 at 7.8 eV."]}, "run_times": {"this_property": ["HSE06 single point with band energies (24 atoms, 32 k-points, bands at 1 k-point): 24 s on 32 vCPUs (AMD EPYC).", "r²SCAN single point with independent-particle optics, 2 runs (24 atoms, 40 k-points): 39 s (1 k-point for the optics, 83 empty bands) and 25 min (131 empty bands) on 4 vCPUs (AMD EPYC).", "Together these used 1.9 vCPU-hours."]}}